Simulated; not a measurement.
{"formula": "SrAgAu2In", "space_group": "I-4m2", "property": "plasma frequency and Fermi velocity", "method": {"name": "r²SCAN", "program": "The DFT code and BoltzTraP2 26.3.1", "known_error": "In our tests on 28 metals, its plasma frequencies missed the measured ones by 13% in the median and were mostly too high, most of all in the magnets Fe and FeSn, at 1.7 and 2.6 times the measured."}, "notes": ["BoltzTraP2 interpolated the bands from 161 irreducible k-points. The sums over the Fermi surface are at 300 K, without spin–orbit coupling. The plasma frequency is Drude's, unscreened. All electrons are taken to have one mean free path λ, which isn't calculated. Correlations that make electrons heavier are left out."], "values": {"plasma_frequency_eV": 5.32, "rms_fermi_velocity_1e5_m_per_s": 9.14, "resistivity_times_mean_free_path_1e-16_ohm_m2": 16.2, "lowest_plasma_frequency_eV": 4.88, "highest_plasma_frequency_eV": 5.53, "resistivity_times_mean_free_path_along_best_axis_1e-16_ohm_m2": 14.8, "resistivity_times_mean_free_path_along_worst_axis_1e-16_ohm_m2": 20.0}, "structure": {"cell": {"a": 4.298, "c": 12.831}, "sites": [["Sr", "2a", 0, 0, 0], ["Ag", "2c", 0, 0.5, 0.25], ["Au", "4e", 0, 0, 0.3937], ["In", "2d", 0, 0.5, 0.75]], "relaxed_in": "r²SCAN", "starting_structure": "a calculated one from the Alexandria database"}, "ground_state": {"method": "r²SCAN", "program": "dft", "energy_above_hull_meV_per_atom": 17, "magnetic_order": "none"}, "notes_on_the_results": {"notes": ["The plasma frequency is 5.53 eV in the ab plane and 4.88 along c, with a root mean square of 5.32. On their own k-mesh, these sums have 0.31 states per eV and atom at the Fermi level.", "The resistivity times λ is 14.8 × 10⁻¹⁶ Ω m² in the ab plane and 20.0 along c, with a harmonic mean of 16.2."]}, "run_times": {"this_property": ["r²SCAN single point with band energies, 3 runs (5 atoms, 400 k-points): from 19 s (bands at 87 k-points) to 28 s (bands at 161 k-points) on 4 vCPUs (AMD EPYC), summing to 73 s.", "BoltzTraP2, band interpolation and Boltzmann transport, 2 runs (5 atoms, 5 bands): 13 s (161 irreducible k-points) and 14 s (87 irreducible k-points) on 4 vCPUs (AMD EPYC).", "Together these used 6.7 vCPU-minutes."]}}